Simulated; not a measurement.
{"property": "core-level binding energies and their shifts (XPS)", "surface": "bare Rh(111)", "species": "AlCl3 (aluminium trichloride), after a reaction on the surface. It is split into AlCl2 (bonded to the surface's Rh) and Cl (bonded to the surface's Rh). Within the adsorbate 1 Al–Cl bond opened.", "structure_from": "r²SCAN+rVV10 in our DFT code relaxed it, after a search with a learned potential. That search was for the whole adsorbate and met this product on the way, so other products may lie lower, and the barrier to it wasn't calculated. In that functional it lies at -2.63 eV from the clean slab and the free adsorbate.", "series": ["Core levels of the products of the adsorption of the methylaluminium chlorides on bare Rh(111), changing the number of Cl", "Core levels of the products of the adsorption of compounds of Al on bare Rh(111), changing the ligands", "Core levels of the products of the adsorption of the compounds MCl3 on bare Rh(111), changing the central atom M", "Core levels of the products of the adsorption of AlCl3 on the close-packed faces of bare metals, changing the metal"], "slab": "The slab was cut from the bulk crystal, with 4 atomic layers. The lowest 2 are held at the bulk's places. Here its cell has 64 Rh, Al and 3 Cl in all, on 0.99 nm², which makes 1.01 of the added species per nm².", "definition": "A binding energy is the energy that takes one electron out of that atom's core shell, with the other electrons relaxed and the nuclei held, as in the main line of an X-ray photoelectron spectrum (XPS). It counts from the Fermi level. For a shift from a gas, the clean face's work function is added. A shift is this line less the other, so that a positive one is a higher binding energy. Its initial-state part is the change in the depth of the shell's Kohn–Sham level without a hole, and its final-state part is the rest, which is negative where the hole is better screened. Satellites, multiplets and vibrations are left out.", "method": "Plane-wave PAW DFT in VASP 6.6.1, in r²SCAN, RPBE and PBEsol, all on that one structure, with a cutoff of 450 eV, real-space projectors, Gaussian smearing of 0.15 eV, a Γ-centred 3×3 mesh, and the Coulomb kernel cut off across the vacuum. The PAW files are Rh, Al_GW and Cl_GW. Each energy is the difference of two self-consistent total energies, with and without the hole (ΔSCF). The hole is spherical and has no spin, and the rest of the core is frozen. The runs have no spin. The electron goes to the Fermi level. Our own classical correction, for a charge and its mirror image with the calculated dipole, takes out the repulsion of the hole's periodic images. Charges are Bader's, from critic2, and count the hole's own. They're only a rough guide to a shift, since a hole makes its atom's basin swell, and the border between two atoms of one element moves easily. So a species' gain of Bader electrons overstates what the hole draws from the slab, most of all where its atom is bonded to the surface. A bond here is a distance within about 0.4 Å of the sum of two covalent radii.", "scale": "The calculation gives only differences, so each functional is made to match one measured line of each element, which no shift depends on: Al 2p3/2 at 72.7 eV from the Fermi level in aluminium (as given by Preobrajenski et al., 2021); Cl 2p3/2 at 207.39 eV in HCl gas (as given by Beach, 1985); Rh 3d5/2 at 307.2 eV from the Fermi level in rhodium (as given by the X-Ray Data Booklet).", "known_errors": "Our lab check was on faces of metals, clean and with atoms or small molecules. r²SCAN missed 19 measured shifts of the substrate's own top atoms by 0.07 eV on average, or 20% of their mean size (RPBE by 0.06 eV and PBEsol by 0.06 eV), and by 0.1 at most, and had the right sign in 15 of the 15 of 0.2 eV or more. It missed 34 binding energies by 0.20 eV on average, or 0.05% (RPBE by 0.26 eV and PBEsol by 0.27 eV), and by 0.7 at most. In a change of those from one species or surface to another it missed by 0.29 eV, or 23% of the changes' mean size. That met our own marks. It had no case like this one, with such a species on this sort of substrate, so these values' errors may be larger. The scale of Al is set in a metallic crystal, and carries over to other materials less well. On such scales r²SCAN's binding energies of gases were off from measurements by -0.1 to +0.1 eV for Sn, -1.2 to -0.3 eV for Ti, -1.1 to -0.3 eV for Cr, +0.3 to +0.4 eV for Fe and +0.2 to +0.9 eV for Co (at most 0.3%), and no other element was tested. A distance between such a line and another element's has that error too, and shifts between like compounds should be surer. On the molecules by which we chose the PAW files, r²SCAN's shifts differed on average from those of all-electron PySCF, whose whole core relaxes, by 0.15 eV for Al (6%; 6 molecules; 0.09 eV in the final-state part alone) and 0.09 eV for Cl (3%; 7 molecules; 0.03 eV in the final-state part alone). No all-electron calculation has tested the frozen core of Rh. In tests on Al, Cu or Ru, a line moved by 0.02 eV on average and 0.07 at most with the holes twice as far apart, at the same coverage (6 holes, in PBEsol); by 0.01 eV on average and 0.02 at most with a finer k-mesh (6 holes, in PBEsol); by 0.04 eV on average and 0.14 at most with a cutoff of 600 eV and exact projectors (6 holes, in r²SCAN). At the top of a tall species the holes' distance moved one by 0.11 eV. No thicker slab of a metal was tested. No shift of a surface species from a free molecule was checked against measurements, and such a one also has the error of the face's vacuum level. The lines are for this coverage, and include the field of the species in the other cells. In three PBEsol tests outside metals, a quarter of the coverage moved a line by 0.14 to 0.37 eV, or 14 to 27% of the species' change to the vacuum level. A line also depends on its structure: bonds 0.02 Å shorter moved one molecule's Hf 4f by 0.22 eV.", "substrate": {"about": "Its own lines are of a hole in a supercell of 64 atoms of the bulk crystal, at the slab's calculated lattice. The scales' crystals have lattices of their own, so even a pure metal's line can differ a little from the one that sets its scale.", "binding_energy_eV": {"Rh 3d5/2": {"r²SCAN": 307.22, "RPBE": 307.22, "PBEsol": 307.22}}, "clean_face's_work_function_eV": {"r²SCAN": 5.14, "RPBE": 4.97, "PBEsol": 5.29}, "work_function_with_the_species_in_r²SCAN_eV": 5.53}, "lines": [{"line": "Al 2p3/2", "atom": "Al1", "which_is": "Al in AlCl2, bonded to 2 Cl, and to 3 Rh of the surface", "atoms_like_it_with_itself": 1, "bond_lengths_ang": {"Cl": [2.1, 2.23], "surface Rh": [2.38, 2.52, 2.75]}, "height_over_the_clean_face's_outermost_heavy_atom_ang": 2.0, "binding_energy_eV": {"r²SCAN": 73.23, "RPBE": 73.21, "PBEsol": 73.15}, "shifts": [{"from": "free AlCl3's Al bonded to 3 Cl", "eV": {"r²SCAN": -4.28, "RPBE": -4.21, "PBEsol": -3.96}, "initial-state_part_in_r²SCAN_eV": -1.17, "final-state_part_in_r²SCAN_eV": -3.11}], "in_r²SCAN": {"bader_charge_without_and_with_the_hole_e": [2.15, 1.55], "species'_gain_of_bader_electrons_with_the_hole": 1.41, "correction_for_the_hole's_images_already_included_eV": -0.01}}, {"line": "Cl 2p3/2", "atom": "Cl2", "which_is": "Cl, bonded to 3 Rh of the surface", "atoms_like_it_with_itself": 1, "bond_lengths_ang": {"surface Rh": [2.4, 2.41, 2.42]}, "height_over_the_clean_face's_outermost_heavy_atom_ang": 1.9, "binding_energy_eV": {"r²SCAN": 198.74, "RPBE": 198.81, "PBEsol": 198.87}, "shifts": [{"from": "free AlCl3's Cl bonded to Al", "eV": {"r²SCAN": -2.56, "RPBE": -2.56, "PBEsol": -2.28}, "initial-state_part_in_r²SCAN_eV": 1.2, "final-state_part_in_r²SCAN_eV": -3.76}], "in_r²SCAN": {"bader_charge_without_and_with_the_hole_e": [-0.39, -0.01], "species'_gain_of_bader_electrons_with_the_hole": 0.66, "correction_for_the_hole's_images_already_included_eV": 0.0}}, {"line": "Cl 2p3/2", "atom": "Cl3", "which_is": "Cl in AlCl2, bonded to Al, and to Rh of the surface", "atoms_like_it_with_itself": 1, "bond_lengths_ang": {"Al": [2.23], "surface Rh": [2.47]}, "height_over_the_clean_face's_outermost_heavy_atom_ang": 2.6, "binding_energy_eV": {"r²SCAN": 198.55, "RPBE": 198.57, "PBEsol": 198.55}, "shifts": [{"from": "free AlCl3's Cl bonded to Al", "eV": {"r²SCAN": -2.74, "RPBE": -2.8, "PBEsol": -2.6}, "initial-state_part_in_r²SCAN_eV": 0.34, "final-state_part_in_r²SCAN_eV": -3.08}], "in_r²SCAN": {"bader_charge_without_and_with_the_hole_e": [-0.67, -0.09], "species'_gain_of_bader_electrons_with_the_hole": 0.56, "correction_for_the_hole's_images_already_included_eV": -0.03}}, {"line": "Cl 2p3/2", "atom": "Cl4", "which_is": "Cl in AlCl2, bonded to Al", "atoms_like_it_with_itself": 1, "bond_lengths_ang": {"Al": [2.1]}, "height_over_the_clean_face's_outermost_heavy_atom_ang": 3.8, "binding_energy_eV": {"r²SCAN": 198.44, "RPBE": 198.48, "PBEsol": 198.42}, "shifts": [{"from": "free AlCl3's Cl bonded to Al", "eV": {"r²SCAN": -2.85, "RPBE": -2.89, "PBEsol": -2.73}, "initial-state_part_in_r²SCAN_eV": -0.74, "final-state_part_in_r²SCAN_eV": -2.11}], "in_r²SCAN": {"bader_charge_without_and_with_the_hole_e": [-0.79, -0.04], "species'_gain_of_bader_electrons_with_the_hole": 0.6, "correction_for_the_hole's_images_already_included_eV": -0.16}}, {"line": "Rh 3d5/2", "atom": "Rh5", "which_is": "surface Rh bonded to 9 Rh, and to Cl and Al of the species", "atoms_like_it_with_itself": 2, "bond_lengths_ang": {"Rh": "2.68 to 2.77", "species Cl": [2.41], "species Al": [2.52]}, "height_over_the_clean_face's_outermost_heavy_atom_ang": 0.1, "binding_energy_eV": {"r²SCAN": 306.89, "RPBE": 306.88, "PBEsol": 306.87}, "shifts": [{"from": "the substrate's own line", "eV": {"r²SCAN": -0.33, "RPBE": -0.34, "PBEsol": -0.34}, "initial-state_part_in_r²SCAN_eV": -0.47, "final-state_part_in_r²SCAN_eV": 0.14}], "in_r²SCAN": {"bader_charge_without_and_with_the_hole_e": [-0.26, -0.3], "range_of_the_like_atoms'_initial-state_shifts_from_this_one_eV": [0.0, 0.17], "correction_for_the_hole's_images_already_included_eV": 0.0}}, {"line": "Rh 3d5/2", "atom": "Rh6", "which_is": "surface Rh bonded to 9 Rh, and to Cl of the species", "atoms_like_it_with_itself": 2, "bond_lengths_ang": {"Rh": "2.62 to 2.76", "species Cl": [2.42]}, "height_over_the_clean_face's_outermost_heavy_atom_ang": 0.0, "binding_energy_eV": {"r²SCAN": 306.89, "RPBE": 306.89, "PBEsol": 306.9}, "shifts": [{"from": "the substrate's own line", "eV": {"r²SCAN": -0.33, "RPBE": -0.33, "PBEsol": -0.32}, "initial-state_part_in_r²SCAN_eV": -0.38, "final-state_part_in_r²SCAN_eV": 0.05}], "in_r²SCAN": {"bader_charge_without_and_with_the_hole_e": [0.06, -0.06], "correction_for_the_hole's_images_already_included_eV": 0.0}}, {"line": "Rh 3d5/2", "atom": "Rh7", "which_is": "surface Rh bonded to 9 Rh, and to Al of the species", "atoms_like_it_with_itself": 1, "bond_lengths_ang": {"Rh": "2.61 to 2.76", "species Al": [2.38]}, "height_over_the_clean_face's_outermost_heavy_atom_ang": 0.0, "binding_energy_eV": {"r²SCAN": 306.92, "RPBE": 306.9, "PBEsol": 306.87}, "shifts": [{"from": "the substrate's own line", "eV": {"r²SCAN": -0.3, "RPBE": -0.32, "PBEsol": -0.34}, "initial-state_part_in_r²SCAN_eV": -0.49, "final-state_part_in_r²SCAN_eV": 0.19}], "in_r²SCAN": {"bader_charge_without_and_with_the_hole_e": [-0.54, -0.57], "correction_for_the_hole's_images_already_included_eV": 0.0}}], "agreement_of_the_functionals": {"shifts_whose_sign_they_agree_on": 7, "shifts_whose_sign_they_disagree_on": 0, "their_mean_span": "0.15 eV, or 8% of the shifts' mean size"}, "clean_face's_top_atoms'_binding_energies_in_r²SCAN_eV": ["Rh bonded to 9 Rh, 0.0 Å deep: 306.79", "Rh bonded to 12 Rh, 2.2 Å deep: 307.41"], "structure": {"about": "In Å, with z along the outward normal. The atoms with lines are numbered, and the rest of the species and the slab's nearest atoms follow.", "cell_ang": [[10.714, 0.0, 0.0], [-5.357, 9.279, 0.0], [0.0, 0.0, 21.0]], "atoms": ["Al1 0.00 0.00 0.00", "Cl2 3.04 -1.23 -0.17", "Cl3 0.27 2.15 0.52", "Cl4 -0.12 -1.14 1.75", "Rh5 1.58 -0.42 -1.91", "Rh6 2.95 -2.80 -2.02", "Rh7 -1.15 -0.44 -2.04", "Rh 4.33 -0.41 -2.02", "Rh 0.25 1.94 -1.94", "Rh -3.75 -0.43 -2.05", "Rh 2.95 -4.28 -4.17", "Rh 4.27 -5.06 -2.06", "Rh -2.42 -2.74 -2.05", "Rh -2.41 0.35 -4.22", "Rh 0.29 0.33 -4.13", "Rh 1.59 -5.07 -2.05", "Rh -1.07 -1.98 -4.22", "Rh -2.45 1.89 -2.05", "Rh 1.60 -1.97 -4.20", "Rh 4.28 -1.97 -4.21", "Rh 0.23 -2.76 -2.04", "Rh 5.65 -2.77 -2.06", "Rh 2.96 1.93 -2.05", "Rh 2.94 0.34 -4.20", "Rh 6.97 -5.06 -2.06"]}, "run_times": ["the ground state of a slab in VASP, in PBEsol and then RPBE and then r²SCAN (68 atoms): 1,883 s on 16 vCPUs (AMD EPYC).", "a core hole of a slab in VASP, in PBEsol and then RPBE and then r²SCAN, 7 runs (68 atoms): 1,882 to 6,242 s each on 16 vCPUs (AMD EPYC)."]}